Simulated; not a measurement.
{"formula": "NaAlSiO4", "space_group": "P2_13", "property": "lattice thermal conductivity", "of": {"temperature_K": 300}, "method": {"name": "harmonic phonons by finite displacements in r²SCAN", "program": "Our DFT code for the forces and phonopy 4.13 for the interpolation, with our own scripts for the force constants and sums", "known_error": "In our tests of r²SCAN, 11 of 136 crystals with a measured structure had an imaginary mode, and in 7 crystals whose lowest mode was at 20i to 73i cm⁻¹, VASP's lay within 9 cm⁻¹ of it."}, "notes": ["The remaining notes are on the crystal's structure and ground state.", "A real form can lie above another if it is made at high pressure or temperature. DFT can also misrank two forms, as r²SCAN puts rutile above anatase, and hcp Co above bcc.", "The gap in r²SCAN is typically 20 to 30% too narrow, by our tests."], "caution": "The crystal's structure or ground state is in some doubt; see the notes after the results.", "values": {"conductivity_W_per_m_K": null}, "structure": {"cell": {"a": 7.335}, "sites": [["Na", "4a", 0.2732, 0.2732, 0.2732], ["Al", "4a", 0.7843, 0.7843, 0.7843], ["Si", "4a", 0.5226, 0.5226, 0.5226], ["O", "4a", 0.6486, 0.6486, 0.6486], ["O", "12b", 0.0277, 0.372, 0.8343]], "relaxed_in": "r²SCAN", "starting_structure": "a calculated one from the Materials Project"}, "ground_state": {"method": "r²SCAN", "program": "our DFT code", "energy_above_hull_meV_per_atom": 18, "magnetic_order": "none"}, "notes_on_the_results": {"notes": ["No conductivity was calculated, since the Boltzmann equation needs every phonon to be real.", "There are imaginary modes at 3 of the 4 wavevectors that were calculated. The lowest calculated mode is 43i cm⁻¹ at R. It has 63% of its kinetic energy on O, 13% on Al, 12% on Si and 11% on Na. O moves furthest. So the crystal would distort at 0 K, unless zero-point motion prevents it. Heat can make such a structure stable, which harmonic phonons can't show.", "The remaining notes are on the crystal's structure and ground state.", "The crystal lies 18 meV per atom above another structure of this formula, a measured one (COD 2100988) in space group Pca2_1."]}, "run_times": {"this_property": ["Our DFT code, r²SCAN single point (28 atoms, 32 k-points): 14 s on 4 vCPUs (AMD EPYC).", "Our DFT code, r²SCAN single point, 64 runs: from 8 s (28 atoms, 32 k-points) to 21 s (56 atoms, 16 k-points) on 16 vCPUs (AMD EPYC), summing to 16 min.", "Our DFT code, r²SCAN DFPT permittivity and Born charges with their ground state (28 atoms, 3×3×3 k-mesh, further k-points of its own for the field's response): 11 s on 16 vCPUs (AMD EPYC).", "phonopy, phonon spectrum and thermal properties from given force constants (28 atoms): 4 s on 4 vCPUs (AMD EPYC).", "phonopy, phonon density of states from given force constants (28 atoms): 2 s on 4 vCPUs (AMD EPYC).", "Together these used 4.4 vCPU-hours."]}}